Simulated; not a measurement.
{"formula": "La2CF", "space_group": "R-3m", "property": "Bader charges", "method": {"name": "r²SCAN, with Bader's analysis of the density", "program": "our DFT code", "known_error": "In our tests on over 100 crystals, our DFT code's and VASP's mean charges of an element differed by 0.01 e in the median, and by about 0.3 e at most, in perchlorates, where our DFT code's match a calculation with all the electrons."}, "notes": ["A Bader charge is not an oxidation state: in a salt it's usually smaller, and in an alloy it also counts how the atoms share the space.", "Our own script averages the atoms' charges, and gives any maximum of the density on a bond between two like atoms of a non-metal or metalloid to those atoms.", "Electrons between the atoms, as in an electride, count as an atom's unless the density has a maximum there."], "structure": {"cell": {"a": 3.806, "c": 18.754}, "sites": [["La", "6c", 0, 0, 0.2568], ["C", "3a", 0, 0, 0], ["F", "3b", 0, 0, 0.5]], "relaxed_in": "r²SCAN", "starting_structure": "a calculated one, made by putting other elements into a structure from the Materials Project or the Crystallography Open Database and relaxing it with the learned potential PET-OMat"}, "values": {"mean_charges_e": {"La": 1.49, "C": -2.07, "F": -0.91}, "mean_basin_volumes_Å3": {"La": 22.9, "C": 19.0, "F": 13.7}}, "ground_state": {"method": "r²SCAN", "program": "our DFT code", "energy_above_hull_meV_per_atom": 4, "magnetic_order": "none"}, "run_times": {"this_property": ["Our DFT code, r²SCAN single point with Bader charges (4 atoms, 2,916 k-points): 14 s on 4 vCPUs (AMD EPYC)."]}}